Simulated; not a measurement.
{"formula": "MgNi6Zn6", "space_group": "Immm", "property": "electric field gradients and quadrupole couplings", "method": {"name": "r²SCAN", "program": "our DFT code", "known_error": "In our tests on 74 crystals, 83 quadrupole couplings of various elements lay typically 10% from the measured ones, and within 25% four times in five, though small ones can be far off."}, "notes": ["The gradients are for atoms at rest. Vzz is the tensor's principal value of largest size. A coupling is the size of eQVzz/h, for the isotope's tabulated quadrupole moment Q (Stone, IAEA, INDC(NDS)-0833, 2021). A site's number counts its element's sites in the structure's order."], "caution": "Some of these results are doubtful; see the notes after them.", "values": {"sites": {"Mg": {"Vzz_1e21_V_per_m2": 0.24, "asymmetry": 0.84, "isotope": "25Mg", "quadrupole_coupling_size_MHz": 1.13, "highest_NQR_line_MHz": 0.307}, "Ni1": {"Vzz_1e21_V_per_m2": -5.07, "asymmetry": 0.09, "isotope": "61Ni", "quadrupole_coupling_size_MHz": 19.9, "highest_NQR_line_MHz": 9.95}, "Ni2": {"Vzz_1e21_V_per_m2": -5.21, "asymmetry": 0.2, "isotope": "61Ni", "quadrupole_coupling_size_MHz": 20.4, "highest_NQR_line_MHz": 10.3}, "Zn1": {"Vzz_1e21_V_per_m2": 6.94, "asymmetry": 0.18, "Vzz_axis": "along b (along its bonds to Mg and Zn)", "isotope": "67Zn", "quadrupole_coupling_size_MHz": 20.5, "highest_NQR_line_MHz": 6.11}, "Zn2": {"Vzz_1e21_V_per_m2": -8.13, "asymmetry": 0.12, "Vzz_axis": "along b", "isotope": "67Zn", "quadrupole_coupling_size_MHz": 24.0, "highest_NQR_line_MHz": 7.18}, "Zn3": {"Vzz_1e21_V_per_m2": -9.05, "asymmetry": 0.12, "Vzz_axis": "along b", "isotope": "67Zn", "quadrupole_coupling_size_MHz": 26.7, "highest_NQR_line_MHz": 7.99}}}, "structure": {"cell": {"a": 4.881, "b": 8.072, "c": 8.433}, "sites": [["Mg", "2a", 0, 0, 0], ["Ni", "4h", 0, 0.2654, 0.5], ["Ni", "8k", 0.25, 0.25, 0.25], ["Zn", "4g", 0, 0.3327, 0], ["Zn", "4i", 0, 0, 0.3458], ["Zn", "4j", 0.5, 0, 0.1878]], "relaxed_in": "r²SCAN", "starting_structure": "a calculated one from the Alexandria database"}, "ground_state": {"method": "r²SCAN", "program": "our DFT code", "energy_above_hull_meV_per_atom": 82, "magnetic_order": "none"}, "notes_on_the_results": {"notes": ["The gradient at Ni1 and Ni2 is less sure than the known error says. In our repeats of gradients over 0.3 × 10²¹ V/m² that passed our other checks, our DFT code's and VASP's sizes differed by over a quarter at 17 of 48 sites of Ni and 12 of 44 of Ir, against 4% of all others.", "At Mg, Ni1 and Ni2, a coarser mesh of k-points may change the gradient by up to a quarter, or by 0.04 × 10²¹ V/m² where it is small.", "Where the asymmetry is near 1, Vzz's sign and axis say little."]}, "run_times": {"this_property": ["Our DFT code, r²SCAN single point with electric field gradients, 2 runs (13 atoms): 24 s (540 k-points) and 40 s (1,215 k-points) on 16 vCPUs (Intel Xeon)."]}}